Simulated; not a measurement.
{"formula": "ErBi2O4Cl", "space_group": "P4/mmm", "property": "point defect", "of": {"defect": "Mg on Er's site"}, "method": {"name": "HSE06 supercell at one k-point, with the atoms held where r²SCAN left them after a search in PBEsol, and corrected for its size", "program": "VASP 6.6.1, with our DFT code for the band gap and the permittivities, and pydefect 0.10.1 for the correction", "known_error": "Only two deep acceptors' levels were checked, which were 0.06 and 0.13 eV deeper than measured; it binds localised holes less deeply than our study in r²SCAN, by up to 2 eV in the widest gaps."}, "notes": ["Charges from +3 to −1 were calculated, in a supercell of 64 atoms whose images lie 10.9 Å apart. There, at one mean-value k-point, away from Γ, VASP relaxed 15 defect structures with PBEsol, and then, with r²SCAN, the best at each charge that the defect held. A relaxation stops, often at its first step in the second functional, once it is predicted to gain under 4 meV more in the first or 8 meV in the second, and that gain is counted. One that runs out of steps may have up to 50 meV left. The size correction (after Kumagai and Oba) uses a static permittivity of 17 to 27 by axis.", "This Mg has no valence electron left to give once the defect's charge is −1, so at +1 the further holes are on the host's atoms. Only the nearest neighbours are listed, so longer bonds may be left out.", "In such a compound of Bi, HSE06's gap may be too wide as well as too narrow, and the levels' depths err with it.", "The remaining notes are on the crystal's structure and ground state.", "Er is calculated as trivalent, with its 4f electrons held in the core, so their moment and levels are left out. Its PAW file is pslibrary's, regenerated with an added f projector that was set by agreement with VASP.", "The gap in r²SCAN is typically 20 to 30% too narrow, by our tests.", "With spin–orbit coupling a gap in r²SCAN is usually too narrow, so it needn't be nearer the real one than the gap without.", "The ground state's values with spin–orbit coupling are our DFT code's without it, plus the changes that VASP finds in r²SCAN, since our DFT code can't add it with our PAW files that hold 4f electrons in the core."], "caution": "Some of these results are doubtful; see the notes after them.", "values": {"host_band_gap_eV": 2.45, "stable_charges": null, "transition_levels": [{"charges": "+1/-1", "above_valence_band_eV": null, "below_conduction_band_eV": null}]}, "structure": {"cell": {"a": 3.84, "c": 8.956}, "sites": [["Er", "1a", 0, 0, 0], ["Bi", "2h", 0.5, 0.5, 0.2761], ["O", "4i", 0, 0.5, 0.1513], ["Cl", "1b", 0, 0, 0.5]], "relaxed_in": "r²SCAN", "starting_structure": "a measured one from the Crystallography Open Database"}, "ground_state": {"method": "r²SCAN", "program": "our DFT code", "energy_above_hull_meV_per_atom": 0, "magnetic_order_without_4f_moments": "none"}, "notes_on_the_results": {"notes": ["VASP then ran HSE06 on three of the defect's structures and on the perfect cell, with the atoms held. Those are the states that were stable in r²SCAN or might become so, and the hybrid hasn't tested any other charge. The valence-band top is the perfect cell's highest level, moved by r²SCAN's step from its k-point to the true top, and the gap of 2.4 eV is HSE06's by our DFT code. These values leave out spin–orbit coupling, which narrows the ground state's gap by 0.16 eV. The 4f electrons of Er are held in the core, so any band edge, level or trapping that they would bring is left out.", "As the Fermi level rises through the gap, the defect's charge seems to go from +1 to −1. (+1/−1) isn't settled: at a charge of 0, the study in r²SCAN, with self-interaction taken out, traps its hole, and the hybrid binds it less than that study does, and by under 0.6 eV if at all, on a structure from that study. Whatever that state's energy, the charges +1 and −1 cross 0.41 eV above the valence-band top and 2.04 eV below the conduction-band bottom, so the acceptor level is at least that deep. The charge of +1 may not be stable at all, since the state at a charge of 0 may lie lower.", "Counting from the valence-band top, the study from r²SCAN's energies, in the same gap, has (+1/0) unsettled at 0.08 eV; (0/−1) at 0.54 eV. That study's energy at a charge of 0 isn't plain r²SCAN's, whose self-interaction tends to spread a carrier. The trapped hole's energy is taken from its orbital, as calculated in the same structure without that carrier.", "At a charge of −1, it has 8 O at 2.32 to 2.35 Å, where Er had 8 O at 2.35 Å. At a charge of +1, it has 8 O at 2.15 to 2.36 Å, where Er had 8 O at 2.35 Å, and lies 0.3 Å off the site, and two O have formed a bond of 1.54 Å.", "At a charge of +1, HSE06 leaves a force of 1.2 eV/Å, net of any in the perfect cell, on an atom, so that state might gain up to some tenths of an eV by relaxing. With self-interaction taken out, the study in r²SCAN traps a hole 0.54 eV from the valence-band top, at a charge of 0. Methods can differ by half an eV or more on such a carrier, even on one structure.", "These further numbers aren't settled. A state at a charge of 0 isn't counted, since a carrier is bound less than in r²SCAN with its self-interaction taken out. If it is counted, then by HSE06's own states, at +1, 0 and −1, the metastable (0/−1) lies 0.13 eV above the valence-band top.", "The remaining notes are on the crystal's structure and ground state.", "The ground state's band edges weren't searched for again with spin–orbit coupling, so its gap with that may be too wide."]}, "run_times": {"this_property": ["Our DFT code, r²SCAN single point, 2 runs (8 atoms): 7 s (72 k-points) and 8 s (294 k-points) on 4 vCPUs (AMD EPYC).", "Our DFT code, HSE06 single point with band energies (8 atoms, 72 k-points, bands at 2 k-points): 31 s on 16 vCPUs (AMD EPYC).", "Our DFT code, r²SCAN single point with band energies (8 atoms, 128 k-points, bands at 4 k-points): 10 s on 4 vCPUs (AMD EPYC).", "Our DFT code, r²SCAN DFPT Γ-point phonons, permittivity and Born charges with their ground state (8 atoms, 100 k-points, 400-point k-mesh for the field's response in a reduced basis, 1,176-point k-mesh for the sum of the electric susceptibility): 99 s on 16 vCPUs (AMD EPYC).", "pydefect, finite-size charge corrections, 24 runs: 2 to 3 s each on 4 vCPUs (AMD EPYC), summing to 56 s.", "Its runs, timed or not, include those on the perfect crystal, and the semilocal search for the defect's structures."]}}